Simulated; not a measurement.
{"material": "YB₂ on ZnO(10-10)", "family": "contacts to zinc oxide and gallium oxide", "design": {"semiconductor": "ZnO", "face": "(10-10)", "contact": "YB2"}, "name": "YB₂ on ZnO(10-10)", "semiconductor": "ZnO", "semiconductor_face": "(10-10)", "contact": "YB2", "contact_structure": "relaxed from COD 1510853", "contact_space_group": "P6/mmm", "spin": "none, so any magnetic order is left out", "terminating_element": null, "segregated_element": null, "method": "Periodic cells of alternating semiconductor and contact, each with two interfaces and its own orientation of the contact, which takes the strain. The learned potential PET-MAD chose each cell's endings and arrangement. Our DFT code then relaxed all but the semiconductor's middle in r²SCAN (PAW, 480 eV). A barrier joins r²SCAN's Fermi level to the bulk's HSE06 band edges through the electrostatic potential in that middle, with spin–orbit coupling in the valence edge. It and the interface energy are means of the cell's two interfaces. The interface energy is against the bulk semiconductor and the strained contact, whose strain energy is the learned potential's, at the chemical potentials given, which are in the middle of any range that is left free, and against the pure element for any added atoms. That with no reservoir has each cell at the potentials that favour it least, of those that the two crystals allow. A relaxation has settled once its forces are under 0.12 eV/Å and the next step promises under 0.03 eV, or once they are under 0.35 eV/Å and two steps have gained under 0.03 eV.", "check_against_measurements": {"summary": "This method failed its comparison with measurements on such contacts. Against published electron barriers of 28 contacts on ZnO and β-Ga₂O₃, it was 0.57 eV off (root mean square), and 0.28 eV too low on average. The difference between two contacts was 0.75 eV off, which is worse than the 0.25 eV of predicting none, as it makes barriers vary with the metal far more than measured ones do. Compounds and interface energies are unchecked. That comparison came before the search was made to favour stoichiometric faces, and a rerun of most of its cases was still worse than predicting none. The calculated gaps of ZnO and β-Ga₂O₃ are only 2.50 and 4.19 eV, against a measured 3.35 (as quoted in Allen's thesis, University of Canterbury, 2008) and 4.88 (as quoted by Mock et al., Physical Review B 96, 245205, 2017), so hole barriers are probably too low. So these values are this method's, and aren't known to be a real contact's.", "properties": {}}, "notes": ["every interface is clean and at 0 K; the search lets the outer 3 to 4 Å of each crystal mix, which for a reactive metal can take up most or all of the contact, as that may be only 11 Å thick", "the search is short and can miss the lowest arrangement, and the barriers have no image lowering or band bending", "the k-mesh is shifted to leave out the zone's centre, so states at a band's very edge aren't sampled; a negative barrier means that the Fermi level lies in the band, and its size is rough", "VASP supplied the band edges' small steps from the k-mesh to the true extrema, and the spin–orbit shift", "in choosing the cells, any more or less O than a stoichiometric face has was priced at whichever end of the semiconductor's range of chemical potentials favours it least"], "caution": "Some of these results are doubtful; see the notes after them.", "electron_barrier_eV": -0.38, "hole_barrier_eV": 2.88, "hse06_band_gap_eV": 2.5, "interface_energy_J_per_m2": -1.21, "interface_energy_with_no_reservoir_J_per_m2": 0.25, "values_are": "means over the cells", "cells_without_a_result": 0, "barrier_standard_error_eV": 0.2, "barrier_standard_error_is": "from the difference between a cell's two interfaces", "chemical_potentials_against_the_elements_eV": {"Zn": -1.64, "O": -1.64, "Y": -0.96, "B": -0.48}, "cells": [{"contact_face": "(10-10)", "contact_strains_percent": [5.3, 0.8], "area_angstrom2": 67.7, "formula": "B40O68Y28Zn66", "electron_barrier_eV": -0.52, "hole_barrier_eV": 3.02, "interface_energy_J_per_m2": -0.79, "k_mesh": [6, 2, 1], "largest_force_eV_per_angstrom": 0.08, "relaxation_settled": true, "thickest_mixed_layer_angstrom": 3.2, "contact_atoms": 68, "contact_atoms_over_3.6_angstrom_from_the_semiconductors": 38, "structure_from_the_learned_potential": {"lattice_angstrom": [[0.0, 5.226, 0.0], [-12.955, 0.0, 0.0], [-1.991, 1.229, 38.173]], "species": ["Y", "Y", "Y", "Y", "Y", "B", "B", "B", "B", "B", "B", "B", "B", "B", "B", "Zn", "Y", "Y", "Y", "Y", "Zn", "Zn", "O", "O", "O", "O", "Zn", "Y", "Y", "Y", "O", "Zn", "O", "Zn", "Zn", "Zn", "O", "O", "O", "O", "O", "Zn", "O", "Zn", "Zn", "Zn", "Zn", "Zn", "O", "Zn", "O", "Zn", "O", "O", "O", "O", "O", "O", "Zn", "Zn", "Zn", "Zn", "Zn", "O", "Zn", "O", "Zn", "O", "Zn", "O", "Zn", "O", "Zn", "O", "Zn", "O", "Zn", "O", "Zn", "O", "Zn", "O", "Zn", "O", "Zn", "O", "Zn", "O", "Zn", "O", "Zn", "O", "Zn", "O", "Zn", "O", "Zn", "O", "Zn", "O", "Zn", "O", "Zn", "O", "Zn", "O", "Zn", "O", "Zn", "O", "Zn", "O", "Zn", "O", "Zn", "O", "Zn", "O", "Zn", "O", "Zn", "O", "Zn", "O", "Zn", "O", "O", "Zn", "Zn", "Zn", "Zn", "O", "O", "O", "Zn", "Zn", "O", "O", "O", "Zn", "O", "Zn", "Zn", "Zn", "Zn", "Y", "Zn", "O", "O", "O", "O", "O", "O", "Zn", "Zn", "O", "Y", "O", "Y", "Y", "Y", "Y", "B", "B", "B", "B", "B", "B", "B", "B", "B", "B", "Y", "Y", "Y", "Y", "Y", "B", "B", "B", "B", "B", "B", "B", "B", "B", "B", "Y", "Y", "Y", "Y", "Y", "B", "B", "B", "B", "B", "B", "B", "B", "B", "B"], "cartesian_positions_angstrom": [[-5.894, 1.36, -17.732], [-8.493, 4.408, -17.723], [-3.336, 3.57, -17.702], [-0.77, 0.488, -17.664], [-11.084, 2.446, -17.551], [-0.818, 3.126, -16.883], [-11.137, 5.068, -16.816], [-8.464, 1.813, -16.817], [-5.908, 3.977, -16.784], [-3.323, 0.955, -16.723], [-12.51, 4.082, -16.085], [-9.736, 0.763, -16.063], [-2.065, 2.054, -16.005], [-7.115, 2.844, -15.98], [-4.629, 5.077, -15.887], [-0.178, 2.36, -14.939], [-7.465, 0.252, -14.914], [-4.612, 2.46, -14.854], [-2.03, 4.803, -14.434], [-10.819, 4.654, -14.191], [-7.143, 2.98, -13.673], [-4.896, 4.977, -13.423], [-9.117, 3.61, -13.358], [-3.42, 3.492, -13.233], [-1.683, 0.577, -12.289], [-11.104, 0.622, -12.258], [-6.615, 0.904, -12.234], [-12.903, 1.856, -12.045], [-9.379, 2.122, -11.868], [-3.365, 2.041, -11.678], [-1.443, 2.958, -10.651], [-5.035, 4.985, -10.553], [-11.314, 2.961, -10.537], [-1.641, 4.894, -10.454], [-7.961, 5.062, -10.428], [-11.225, 4.941, -10.41], [-4.76, 3.044, -10.198], [-8.267, 3.111, -10.196], [-12.93, 0.485, -9.629], [-3.23, 0.516, -9.57], [-9.7, 0.537, -9.475], [-6.557, 2.446, -9.395], [-6.423, 0.472, -9.26], [-0.024, 2.469, -9.273], [-9.8, 2.486, -9.098], [-3.593, 2.291, -8.86], [-12.94, 5.193, -7.579], [-9.699, 5.205, -7.5], [-0.004, 3.205, -7.534], [-3.232, 5.169, -7.502], [-6.486, 3.142, -7.517], [-6.475, 5.126, -7.409], [-9.759, 3.234, -7.38], [-3.226, 3.225, -7.315], [-1.592, 0.589, -6.631], [-11.357, 0.601, -6.617], [-4.821, 0.589, -6.559], [-8.108, 0.589, -6.549], [-8.085, 2.567, -6.509], [-11.377, 2.572, -6.473], [-1.571, 2.56, -6.473], [-4.95, 2.56, -6.445], [-4.856, 0.006, -4.639], [-4.862, 3.257, -4.657], [-1.618, 0.014, -4.669], [-1.611, 3.258, -4.678], [-11.334, 0.016, -4.67], [-11.345, 3.261, -4.675], [-8.1, -0.006, -4.643], [-8.095, 3.242, -4.684], [-6.478, 2.62, -3.74], [-6.478, 0.64, -3.74], [-3.239, 2.62, -3.74], [-3.239, 0.64, -3.74], [0.0, 2.62, -3.74], [0.0, 0.64, -3.74], [-9.716, 2.62, -3.74], [-9.716, 0.64, -3.74], [-3.239, 0.008, -1.87], [-3.239, 3.253, -1.87], [0.0, 0.008, -1.87], [0.0, 3.253, -1.87], [-9.716, 0.008, -1.87], [-9.716, 3.253, -1.87], [-6.478, 0.008, -1.87], [-6.478, 3.253, -1.87], [-4.858, 2.62, -0.935], [-4.858, 0.64, -0.935], [-1.619, 2.62, -0.935], [-1.619, 0.64, -0.935], [-11.336, 2.62, -0.935], [-11.336, 0.64, -0.935], [-8.097, 2.62, -0.935], [-8.097, 0.64, -0.935], [-1.619, 0.008, 0.935], [-1.619, 3.253, 0.935], [-11.336, 0.008, 0.935], [-11.336, 3.253, 0.935], [-8.097, 0.008, 0.935], [-8.097, 3.253, 0.935], [-4.858, 0.008, 0.935], [-4.858, 3.253, 0.935], [-3.239, 2.62, 1.87], [-3.239, 0.64, 1.87], [0.0, 2.62, 1.87], [0.0, 0.64, 1.87], [-9.716, 2.62, 1.87], [-9.716, 0.64, 1.87], [-6.478, 2.62, 1.87], [-6.478, 0.64, 1.87], [0.0, 0.008, 3.74], [0.0, 3.253, 3.74], [-9.716, 0.008, 3.74], [-9.716, 3.253, 3.74], [-6.478, 0.008, 3.74], [-6.478, 3.253, 3.74], [-3.239, 0.008, 3.74], [-3.239, 3.253, 3.74], [-1.606, 2.618, 4.554], [-1.63, 0.665, 4.649], [-11.333, 2.617, 4.702], [-11.337, 0.622, 4.717], [-8.117, 2.606, 4.652], [-8.101, 0.624, 4.682], [-4.864, 2.632, 4.672], [-4.85, 0.65, 4.691], [-1.361, 3.364, 6.354], [-8.222, 5.127, 6.47], [-11.264, 5.131, 6.523], [-1.628, 0.138, 6.488], [-4.804, 5.262, 6.529], [-8.245, 3.137, 6.612], [-11.289, 3.147, 6.658], [-4.896, 3.247, 6.655], [-2.963, 3.051, 7.271], [-6.622, 2.466, 7.328], [-6.51, 0.519, 7.361], [-12.953, 0.589, 7.477], [-3.283, 1.035, 7.488], [-12.946, 2.547, 7.504], [-9.716, 0.435, 7.613], [-9.773, 2.41, 7.741], [-6.957, 4.801, 8.997], [-2.828, 4.895, 8.989], [-12.654, 4.829, 9.052], [-4.418, 2.244, 9.343], [-9.384, 4.788, 9.511], [-0.184, 3.024, 9.488], [-6.506, 2.875, 9.499], [-9.927, 2.842, 9.727], [-5.226, 0.246, 10.039], [-11.175, 0.301, 10.103], [-2.688, 1.227, 10.264], [-11.681, 2.212, 10.465], [-6.882, 1.206, 10.755], [-4.192, 3.209, 11.497], [-1.468, 2.568, 11.55], [-1.094, 4.794, 11.638], [-9.34, 1.815, 11.787], [-6.628, 3.822, 11.795], [-3.929, 0.345, 11.899], [-11.798, 4.731, 12.025], [-11.799, 2.119, 12.911], [-6.623, 1.125, 12.955], [-4.032, 3.09, 12.994], [-9.162, 4.228, 13.018], [-1.393, 5.18, 13.026], [-7.936, 0.069, 13.818], [-10.488, 3.195, 13.847], [-0.133, 1.036, 13.852], [-5.326, 2.131, 13.846], [-2.715, 4.165, 13.873], [-7.909, 2.671, 14.753], [-2.7, 1.574, 14.768], [-10.477, 0.568, 14.771], [-5.348, 4.765, 14.79], [-0.121, 3.626, 14.82], [-10.495, 3.168, 15.739], [-7.915, 5.279, 15.731], [-2.73, 4.18, 15.722], [-0.139, 1.066, 15.724], [-5.314, 2.132, 15.715], [-11.8, 2.112, 16.686], [-9.206, 4.206, 16.67], [-4.023, 3.172, 16.668], [-1.427, 5.246, 16.675], [-6.616, 1.087, 16.672], [-11.813, 4.721, 17.638], [-9.209, 1.587, 17.618], [-4.019, 0.574, 17.614], [-1.427, 2.647, 17.657], [-6.611, 3.696, 17.608], [-11.791, 2.099, 18.572], [-9.19, 4.187, 18.543], [-4.031, 3.188, 18.55], [-1.45, 5.263, 18.559], [-6.609, 1.082, 18.55], [-0.157, 1.073, 19.515], [-10.506, 3.107, 19.489], [-5.31, 2.144, 19.49], [-2.745, 4.265, 19.459], [-7.902, 5.236, 19.486]]}, "structure_relaxed_in_r2scan": {"lattice_angstrom": [[0.0, 5.226, 0.0], [-12.955, 0.0, 0.0], [-1.974, 1.22, 38.144]], "species": ["Y", "Y", "Y", "Y", "Y", "B", "B", "B", "B", "B", "B", "B", "B", "B", "B", "Zn", "Y", "Y", "Y", "Y", "Zn", "Zn", "O", "O", "O", "O", "Zn", "Y", "Y", "Y", "O", "Zn", "O", "Zn", "Zn", "Zn", "O", "O", "O", "O", "O", "Zn", "O", "Zn", "Zn", "Zn", "Zn", "Zn", "O", "Zn", "O", "Zn", "O", "O", "O", "O", "O", "O", "Zn", "Zn", "Zn", "Zn", "Zn", "O", "Zn", "O", "Zn", "O", "Zn", "O", "Zn", "O", "Zn", "O", "Zn", "O", "Zn", "O", "Zn", "O", "Zn", "O", "Zn", "O", "Zn", "O", "Zn", "O", "Zn", "O", "Zn", "O", "Zn", "O", "Zn", "O", "Zn", "O", "Zn", "O", "Zn", "O", "Zn", "O", "Zn", "O", "Zn", "O", "Zn", "O", "Zn", "O", "Zn", "O", "Zn", "O", "Zn", "O", "Zn", "O", "Zn", "O", "Zn", "O", "Zn", "O", "O", "Zn", "Zn", "Zn", "Zn", "O", "O", "O", "Zn", "Zn", "O", "O", "O", "Zn", "O", "Zn", "Zn", "Zn", "Zn", "Y", "Zn", "O", "O", "O", "O", "O", "O", "Zn", "Zn", "O", "Y", "O", "Y", "Y", "Y", "Y", "B", "B", "B", "B", "B", "B", "B", "B", "B", "B", "Y", "Y", "Y", "Y", "Y", "B", "B", "B", "B", "B", "B", "B", "B", "B", "B", "Y", "Y", "Y", "Y", "Y", "B", "B", "B", "B", "B", "B", "B", "B", "B", "B"], "cartesian_positions_angstrom": [[-5.909, 1.369, -17.735], [-8.499, 4.427, -17.732], [-3.358, 3.586, -17.694], [-0.769, 0.479, -17.669], [-11.088, 2.451, -17.568], [-0.804, 3.108, -16.875], [-11.115, 5.062, -16.829], [-8.47, 1.812, -16.853], [-5.935, 3.993, -16.8], [-3.308, 0.951, -16.741], [-12.487, 4.086, -16.122], [-9.744, 0.754, -16.098], [-2.08, 2.065, -16.043], [-7.112, 2.852, -15.996], [-4.652, 5.118, -15.897], [-0.156, 2.375, -14.934], [-7.464, 0.298, -14.924], [-4.633, 2.457, -14.878], [-2.052, 4.836, -14.444], [-10.803, 4.66, -14.197], [-7.125, 3.006, -13.681], [-4.926, 4.941, -13.416], [-9.083, 3.641, -13.358], [-3.416, 3.48, -13.265], [-1.682, 0.562, -12.289], [-11.091, 0.625, -12.264], [-6.618, 0.912, -12.23], [-12.899, 1.837, -12.061], [-9.381, 2.168, -11.863], [-3.34, 2.066, -11.691], [-1.439, 2.965, -10.667], [-5.059, 4.97, -10.564], [-11.31, 2.974, -10.546], [-1.644, 4.898, -10.456], [-7.956, 5.082, -10.427], [-11.211, 4.95, -10.422], [-4.762, 3.022, -10.214], [-8.274, 3.124, -10.179], [-12.923, 0.488, -9.648], [-3.238, 0.504, -9.574], [-9.703, 0.543, -9.462], [-6.562, 2.438, -9.411], [-6.408, 0.476, -9.253], [-0.026, 2.471, -9.287], [-9.815, 2.488, -9.094], [-3.582, 2.291, -8.88], [-12.94, 5.201, -7.6], [-9.698, 5.205, -7.505], [-0.004, 3.214, -7.548], [-3.23, 5.165, -7.524], [-6.484, 3.137, -7.52], [-6.468, 5.12, -7.42], [-9.756, 3.236, -7.372], [-3.237, 3.222, -7.326], [-1.592, 0.596, -6.64], [-11.358, 0.608, -6.62], [-4.817, 0.592, -6.561], [-8.105, 0.589, -6.549], [-8.08, 2.566, -6.512], [-11.383, 2.58, -6.475], [-1.571, 2.567, -6.482], [-4.947, 2.561, -6.445], [-4.852, 0.007, -4.652], [-4.864, 3.257, -4.651], [-1.616, 0.016, -4.69], [-1.613, 3.259, -4.675], [-11.337, 0.018, -4.686], [-11.344, 3.263, -4.668], [-8.101, -0.005, -4.652], [-8.094, 3.242, -4.68], [-6.478, 2.62, -3.74], [-6.478, 0.64, -3.74], [-3.239, 2.62, -3.74], [-3.239, 0.64, -3.74], [0.0, 2.62, -3.74], [0.0, 0.64, -3.74], [-9.716, 2.62, -3.74], [-9.716, 0.64, -3.74], [-3.239, 0.008, -1.87], [-3.239, 3.253, -1.87], [0.0, 0.008, -1.87], [0.0, 3.253, -1.87], [-9.716, 0.008, -1.87], [-9.716, 3.253, -1.87], [-6.478, 0.008, -1.87], [-6.478, 3.253, -1.87], [-4.858, 2.62, -0.935], [-4.858, 0.64, -0.935], [-1.619, 2.62, -0.935], [-1.619, 0.64, -0.935], [-11.336, 2.62, -0.935], [-11.336, 0.64, -0.935], [-8.097, 2.62, -0.935], [-8.097, 0.64, -0.935], [-1.619, 0.008, 0.935], [-1.619, 3.253, 0.935], [-11.336, 0.008, 0.935], [-11.336, 3.253, 0.935], [-8.097, 0.008, 0.935], [-8.097, 3.253, 0.935], [-4.858, 0.008, 0.935], [-4.858, 3.253, 0.935], [-3.239, 2.62, 1.87], [-3.239, 0.64, 1.87], [0.0, 2.62, 1.87], [0.0, 0.64, 1.87], [-9.716, 2.62, 1.87], [-9.716, 0.64, 1.87], [-6.478, 2.62, 1.87], [-6.478, 0.64, 1.87], [0.0, 0.008, 3.74], [0.0, 3.253, 3.74], [-9.716, 0.008, 3.74], [-9.716, 3.253, 3.74], [-6.478, 0.008, 3.74], [-6.478, 3.253, 3.74], [-3.239, 0.008, 3.74], [-3.239, 3.253, 3.74], [-1.605, 2.614, 4.559], [-1.631, 0.661, 4.653], [-11.331, 2.617, 4.721], [-11.341, 0.621, 4.717], [-8.119, 2.608, 4.673], [-8.101, 0.627, 4.676], [-4.867, 2.635, 4.689], [-4.849, 0.653, 4.69], [-1.362, 3.362, 6.359], [-8.22, 5.141, 6.477], [-11.281, 5.129, 6.533], [-1.647, 0.132, 6.494], [-4.826, 5.286, 6.545], [-8.249, 3.15, 6.622], [-11.302, 3.146, 6.672], [-4.91, 3.268, 6.663], [-2.983, 3.057, 7.25], [-6.637, 2.487, 7.378], [-6.526, 0.539, 7.379], [-12.976, 0.564, 7.484], [-3.297, 1.057, 7.495], [-12.955, 2.52, 7.519], [-9.727, 0.441, 7.599], [-9.778, 2.409, 7.756], [-6.965, 4.826, 9.031], [-2.829, 4.932, 8.986], [-12.735, 4.801, 9.071], [-4.395, 2.276, 9.381], [-9.419, 4.804, 9.507], [-0.194, 2.984, 9.476], [-6.496, 2.896, 9.503], [-9.912, 2.836, 9.728], [-5.21, 0.264, 10.027], [-11.242, 0.282, 10.058], [-2.679, 1.241, 10.277], [-11.672, 2.2, 10.471], [-6.822, 1.229, 10.781], [-4.178, 3.211, 11.513], [-1.466, 2.574, 11.56], [-1.066, 4.788, 11.641], [-9.316, 1.85, 11.8], [-6.619, 3.836, 11.843], [-3.9, 0.319, 11.906], [-11.783, 4.756, 12.028], [-11.778, 2.118, 12.921], [-6.601, 1.086, 12.985], [-4.022, 3.088, 13.016], [-9.142, 4.222, 13.049], [-1.381, 5.217, 13.023], [-7.919, 0.069, 13.859], [-10.475, 3.204, 13.872], [-0.115, 1.051, 13.856], [-5.332, 2.148, 13.86], [-2.712, 4.163, 13.879], [-7.893, 2.659, 14.766], [-2.686, 1.564, 14.756], [-10.467, 0.577, 14.76], [-5.322, 4.756, 14.795], [-0.108, 3.632, 14.824], [-10.497, 3.169, 15.734], [-7.901, 5.293, 15.73], [-2.722, 4.184, 15.721], [-0.126, 1.076, 15.716], [-5.313, 2.134, 15.716], [-11.797, 2.124, 16.68], [-9.201, 4.221, 16.661], [-4.01, 3.176, 16.658], [-1.427, 5.249, 16.66], [-6.595, 1.089, 16.669], [-11.797, 4.734, 17.624], [-9.201, 1.589, 17.608], [-4.007, 0.568, 17.601], [-1.427, 2.634, 17.632], [-6.598, 3.705, 17.609], [-11.785, 2.11, 18.544], [-9.194, 4.204, 18.512], [-4.021, 3.18, 18.532], [-1.438, 5.268, 18.539], [-6.598, 1.084, 18.538], [-0.143, 1.054, 19.479], [-10.508, 3.12, 19.452], [-5.288, 2.146, 19.471], [-2.719, 4.249, 19.428], [-7.887, 5.241, 19.459]]}}, {"contact_face": "(10-11)", "contact_strains_percent": [6.7, 0.0], "area_angstrom2": 67.7, "formula": "B40O66Y24Zn60", "electron_barrier_eV": -0.23, "hole_barrier_eV": 2.73, "interface_energy_J_per_m2": -1.62, "rough_electron_barriers_at_the_semiconductors_upper_and_lower_faces_from_the_field_in_its_middle_eV": [-0.64, 0.17], "k_mesh": [6, 2, 1], "largest_force_eV_per_angstrom": 0.05, "relaxation_settled": true, "thickest_mixed_layer_angstrom": 1.2, "contact_atoms": 64, "contact_atoms_over_3.6_angstrom_from_the_semiconductors": 28, "structure_from_the_learned_potential": {"lattice_angstrom": [[0.0, 5.226, 0.0], [-12.955, 0.0, 0.0], [5.036, 0.866, 34.893]], "species": ["B", "B", "B", "B", "Y", "Y", "Y", "Y", "B", "B", "B", "B", "B", "B", "B", "B", "O", "Y", "Y", "Y", "Zn", "Zn", "O", "Zn", "Y", "O", "O", "O", "O", "O", "O", "O", "Zn", "Zn", "Zn", "Zn", "Zn", "Zn", "Zn", "O", "O", "O", "Zn", "O", "O", "O", "O", "Zn", "Zn", "Zn", "O", "Zn", "O", "O", "O", "Zn", "Zn", "O", "Zn", "Zn", "Zn", "O", "Zn", "O", "Zn", "O", "Zn", "O", "Zn", "O", "Zn", "O", "Zn", "O", "Zn", "O", "Zn", "O", "Zn", "O", "Zn", "O", "Zn", "O", "Zn", "O", "Zn", "O", "Zn", "O", "Zn", "O", "Zn", "O", "Zn", "O", "Zn", "O", "Zn", "O", "Zn", "O", "Zn", "O", "Zn", "O", "Zn", "O", "Zn", "O", "Zn", "O", "Zn", "O", "Zn", "O", "Zn", "O", "Zn", "O", "Zn", "O", "Zn", "O", "Zn", "Zn", "Zn", "O", "O", "O", "Zn", "O", "Zn", "O", "O", "Zn", "O", "Zn", "Zn", "O", "O", "Zn", "Y", "O", "Y", "O", "Y", "Y", "O", "O", "B", "B", "B", "B", "B", "B", "B", "B", "Y", "Y", "Y", "Y", "B", "B", "B", "B", "B", "B", "B", "B", "Y", "Y", "Y", "Y", "B", "B", "B", "B", "B", "B", "B", "B", "Y", "Y", "Y", "Y", "B", "B", "B", "B"], "cartesian_positions_angstrom": [[-2.324, 2.762, -16.111], [-9.136, 5.042, -15.93], [-12.315, 3.929, -15.961], [-6.029, 1.014, -15.929], [-11.447, 1.274, -15.559], [-4.946, 3.673, -15.57], [-1.725, 0.066, -15.57], [-8.275, 2.424, -15.507], [-0.693, 2.905, -15.474], [-4.49, 1.056, -15.273], [-7.392, 5.033, -15.163], [-10.559, 3.904, -15.142], [-3.296, 1.926, -14.772], [-1.954, 2.751, -14.351], [-6.904, 3.926, -13.865], [-10.222, 2.798, -13.783], [-5.564, 3.887, -13.323], [-9.321, 0.08, -13.173], [-12.679, 4.202, -13.17], [-5.852, 1.116, -13.096], [-1.007, 1.712, -12.724], [-8.355, 2.803, -12.397], [-1.489, 5.144, -12.205], [-11.376, 2.068, -12.136], [-3.393, 3.852, -12.111], [-11.164, 0.123, -12.006], [-7.726, 0.948, -11.94], [-4.244, 0.625, -11.831], [-8.142, 3.331, -10.445], [-1.809, 3.135, -10.408], [-11.394, 2.998, -10.334], [-4.759, 3.339, -10.322], [-8.01, 0.054, -10.178], [-1.558, 5.12, -10.163], [-11.278, 4.976, -10.082], [-4.809, 0.112, -10.017], [-6.463, 2.732, -9.478], [-0.135, 2.505, -9.437], [-9.694, 2.568, -9.394], [-12.908, 0.521, -9.321], [-9.679, 0.584, -9.322], [-6.441, 0.747, -9.258], [-3.271, 2.547, -9.231], [-3.105, 0.586, -9.187], [-0.026, 3.178, -7.568], [-6.488, 3.273, -7.56], [-9.72, 3.222, -7.54], [-9.702, 5.203, -7.423], [-12.946, 5.158, -7.416], [-6.478, 0.019, -7.399], [-3.247, 3.214, -7.414], [-3.212, 5.182, -7.324], [-11.33, 0.608, -6.542], [-8.101, 0.647, -6.523], [-4.855, 0.638, -6.51], [-11.348, 2.592, -6.581], [-8.094, 2.629, -6.568], [-1.573, 0.606, -6.494], [-4.911, 2.617, -6.534], [-1.597, 2.58, -6.518], [-4.86, -0.0, -4.635], [-4.865, 3.249, -4.679], [-1.615, -0.012, -4.622], [-1.617, 3.239, -4.675], [-11.335, -0.006, -4.654], [-11.338, 3.235, -4.715], [-8.099, 0.003, -4.646], [-8.096, 3.248, -4.702], [-6.478, 2.62, -3.74], [-6.478, 0.64, -3.74], [-3.239, 2.62, -3.74], [-3.239, 0.64, -3.74], [0.0, 2.62, -3.74], [0.0, 0.64, -3.74], [-9.716, 2.62, -3.74], [-9.716, 0.64, -3.74], [-3.239, 0.008, -1.87], [-3.239, 3.253, -1.87], [0.0, 0.008, -1.87], [0.0, 3.253, -1.87], [-9.716, 0.008, -1.87], [-9.716, 3.253, -1.87], [-6.478, 0.008, -1.87], [-6.478, 3.253, -1.87], [-4.858, 2.62, -0.935], [-4.858, 0.64, -0.935], [-1.619, 2.62, -0.935], [-1.619, 0.64, -0.935], [-11.336, 2.62, -0.935], [-11.336, 0.64, -0.935], [-8.097, 2.62, -0.935], [-8.097, 0.64, -0.935], [-1.619, 0.008, 0.935], [-1.619, 3.253, 0.935], [-11.336, 0.008, 0.935], [-11.336, 3.253, 0.935], [-8.097, 0.008, 0.935], [-8.097, 3.253, 0.935], [-4.858, 0.008, 0.935], [-4.858, 3.253, 0.935], [-3.239, 2.62, 1.87], [-3.239, 0.64, 1.87], [0.0, 2.62, 1.87], [0.0, 0.64, 1.87], [-9.716, 2.62, 1.87], [-9.716, 0.64, 1.87], [-6.478, 2.62, 1.87], [-6.478, 0.64, 1.87], [0.0, 0.008, 3.74], [0.0, 3.253, 3.74], [-9.716, 0.008, 3.74], [-9.716, 3.253, 3.74], [-6.478, 0.008, 3.74], [-6.478, 3.253, 3.74], [-3.239, 0.008, 3.74], [-3.239, 3.253, 3.74], [-1.616, 2.646, 4.624], [-1.632, 0.672, 4.635], [-11.35, 2.584, 4.619], [-11.343, 0.606, 4.738], [-8.092, 2.615, 4.649], [-8.072, 0.634, 4.699], [-4.861, 2.629, 4.676], [-4.838, 0.636, 4.72], [-1.662, 5.194, 6.376], [-4.738, 5.177, 6.515], [-7.952, 5.22, 6.542], [-11.531, 3.223, 6.479], [-1.773, 3.228, 6.519], [-8.049, 3.232, 6.573], [-11.4, 5.201, 6.629], [-4.837, 3.206, 6.622], [-9.835, 2.638, 7.14], [-9.63, 0.606, 7.387], [-6.278, 0.628, 7.579], [-3.27, 2.463, 7.51], [-0.162, 0.483, 7.565], [-6.472, 2.622, 7.601], [-0.186, 2.608, 7.616], [-3.18, 0.498, 7.779], [-10.052, 2.782, 9.102], [-8.896, 1.057, 9.131], [-1.438, 4.874, 9.199], [-6.438, 3.422, 9.43], [-5.402, 0.033, 9.576], [-3.302, 3.316, 9.6], [-11.941, 2.206, 10.187], [-8.483, 3.709, 10.254], [-12.435, 4.504, 10.376], [-10.398, 0.401, 10.394], [-3.162, 2.255, 10.468], [-7.564, 0.991, 10.733], [-11.137, 4.59, 10.928], [-1.766, 1.567, 11.234], [-3.551, 1.443, 11.828], [-6.898, 0.114, 11.904], [-10.626, 3.58, 12.211], [-0.793, 2.41, 12.375], [-6.317, 2.606, 12.329], [-3.085, 3.99, 12.44], [-9.638, 1.127, 12.49], [-0.047, 5.128, 12.594], [-12.042, 2.429, 12.944], [-2.193, 1.337, 12.998], [-8.979, 3.602, 12.956], [-5.604, 5.057, 12.908], [-1.902, 0.168, 14.413], [-11.61, 1.427, 14.429], [-5.096, 4.092, 14.282], [-8.342, 2.742, 14.296], [-4.253, 1.508, 14.686], [-1.008, 2.822, 14.874], [-7.494, 0.178, 14.691], [-10.744, 4.085, 14.788], [-3.396, 4.133, 15.142], [-0.109, 0.232, 15.222], [-6.624, 2.788, 15.08], [-9.886, 1.463, 15.183], [-3.033, 3.007, 16.668], [-12.584, 4.485, 16.646], [-6.217, 1.758, 16.612], [-9.428, 0.517, 16.634], [-5.346, 4.405, 17.015], [-2.131, 0.396, 17.06], [-8.513, 3.145, 16.948], [-11.801, 1.865, 17.114], [-4.48, 1.791, 17.429], [-1.394, 2.964, 17.521], [-7.651, 0.595, 17.385], [-10.862, 4.566, 17.414]]}, "structure_relaxed_in_r2scan": {"lattice_angstrom": [[0.0, 5.226, 0.0], [-12.955, 0.0, 0.0], [5.08, 0.934, 34.843]], "species": ["B", "B", "B", "B", "Y", "Y", "Y", "Y", "B", "B", "B", "B", "B", "B", "B", "B", "O", "Y", "Y", "Y", "Zn", "Zn", "O", "Zn", "Y", "O", "O", "O", "O", "O", "O", "O", "Zn", "Zn", "Zn", "Zn", "Zn", "Zn", "Zn", "O", "O", "O", "Zn", "O", "O", "O", "O", "Zn", "Zn", "Zn", "O", "Zn", "O", "O", "O", "Zn", "Zn", "O", "Zn", "Zn", "Zn", "O", "Zn", "O", "Zn", "O", "Zn", "O", "Zn", "O", "Zn", "O", "Zn", "O", "Zn", "O", "Zn", "O", "Zn", "O", "Zn", "O", "Zn", "O", "Zn", "O", "Zn", "O", "Zn", "O", "Zn", "O", "Zn", "O", "Zn", "O", "Zn", "O", "Zn", "O", "Zn", "O", "Zn", "O", "Zn", "O", "Zn", "O", "Zn", "O", "Zn", "O", "Zn", "O", "Zn", "O", "Zn", "O", "Zn", "O", "Zn", "O", "Zn", "O", "Zn", "Zn", "Zn", "O", "O", "O", "Zn", "O", "Zn", "O", "O", "Zn", "O", "Zn", "Zn", "O", "O", "Zn", "Y", "O", "Y", "O", "Y", "Y", "O", "O", "B", "B", "B", "B", "B", "B", "B", "B", "Y", "Y", "Y", "Y", "B", "B", "B", "B", "B", "B", "B", "B", "Y", "Y", "Y", "Y", "B", "B", "B", "B", "B", "B", "B", "B", "Y", "Y", "Y", "Y", "B", "B", "B", "B"], "cartesian_positions_angstrom": [[-2.318, 2.72, -16.109], [-9.157, 5.012, -15.937], [-12.319, 3.911, -15.968], [-6.055, 0.97, -15.931], [-11.447, 1.243, -15.563], [-4.907, 3.642, -15.591], [-1.707, 0.052, -15.596], [-8.291, 2.411, -15.509], [-0.697, 2.849, -15.461], [-4.508, 1.024, -15.281], [-7.398, 5.01, -15.199], [-10.549, 3.884, -15.192], [-3.309, 1.895, -14.802], [-2.074, 2.858, -14.358], [-6.891, 3.889, -13.892], [-10.227, 2.815, -13.813], [-5.59, 3.91, -13.333], [-9.353, 0.065, -13.199], [-12.706, 4.202, -13.218], [-5.842, 1.077, -13.095], [-0.997, 1.702, -12.946], [-8.379, 2.769, -12.398], [-1.464, 5.205, -12.214], [-11.406, 2.079, -12.166], [-3.35, 3.872, -12.119], [-11.188, 0.142, -12.03], [-7.739, 0.908, -11.974], [-4.234, 0.639, -11.828], [-8.132, 3.316, -10.446], [-1.802, 3.228, -10.367], [-11.384, 3.018, -10.33], [-4.762, 3.364, -10.312], [-8.008, 0.047, -10.205], [-1.55, 5.214, -10.199], [-11.286, 4.997, -10.12], [-4.797, 0.135, -10.025], [-6.453, 2.736, -9.488], [-0.134, 2.558, -9.456], [-9.697, 2.571, -9.404], [-12.897, 0.569, -9.324], [-9.672, 0.588, -9.334], [-6.445, 0.749, -9.266], [-3.268, 2.595, -9.23], [-3.102, 0.639, -9.179], [-0.023, 3.203, -7.558], [-6.49, 3.277, -7.557], [-9.716, 3.226, -7.538], [-9.699, 5.208, -7.447], [-12.945, 5.184, -7.442], [-6.476, 0.024, -7.418], [-3.247, 3.24, -7.391], [-3.205, 5.206, -7.34], [-11.323, 0.616, -6.545], [-8.1, 0.648, -6.525], [-4.857, 0.648, -6.51], [-11.348, 2.6, -6.591], [-8.094, 2.629, -6.574], [-1.567, 0.624, -6.489], [-4.91, 2.625, -6.538], [-1.594, 2.596, -6.524], [-4.86, 0.002, -4.645], [-4.866, 3.252, -4.673], [-1.614, -0.008, -4.631], [-1.617, 3.244, -4.667], [-11.336, -0.002, -4.667], [-11.337, 3.237, -4.712], [-8.098, 0.004, -4.656], [-8.096, 3.248, -4.698], [-6.478, 2.62, -3.74], [-6.478, 0.64, -3.74], [-3.239, 2.62, -3.74], [-3.239, 0.64, -3.74], [0.0, 2.62, -3.74], [0.0, 0.64, -3.74], [-9.716, 2.62, -3.74], [-9.716, 0.64, -3.74], [-3.239, 0.008, -1.87], [-3.239, 3.253, -1.87], [0.0, 0.008, -1.87], [0.0, 3.253, -1.87], [-9.716, 0.008, -1.87], [-9.716, 3.253, -1.87], [-6.478, 0.008, -1.87], [-6.478, 3.253, -1.87], [-4.858, 2.62, -0.935], [-4.858, 0.64, -0.935], [-1.619, 2.62, -0.935], [-1.619, 0.64, -0.935], [-11.336, 2.62, -0.935], [-11.336, 0.64, -0.935], [-8.097, 2.62, -0.935], [-8.097, 0.64, -0.935], [-1.619, 0.008, 0.935], [-1.619, 3.253, 0.935], [-11.336, 0.008, 0.935], [-11.336, 3.253, 0.935], [-8.097, 0.008, 0.935], [-8.097, 3.253, 0.935], [-4.858, 0.008, 0.935], [-4.858, 3.253, 0.935], [-3.239, 2.62, 1.87], [-3.239, 0.64, 1.87], [0.0, 2.62, 1.87], [0.0, 0.64, 1.87], [-9.716, 2.62, 1.87], [-9.716, 0.64, 1.87], [-6.478, 2.62, 1.87], [-6.478, 0.64, 1.87], [0.0, 0.008, 3.74], [0.0, 3.253, 3.74], [-9.716, 0.008, 3.74], [-9.716, 3.253, 3.74], [-6.478, 0.008, 3.74], [-6.478, 3.253, 3.74], [-3.239, 0.008, 3.74], [-3.239, 3.253, 3.74], [-1.616, 2.649, 4.655], [-1.635, 0.673, 4.639], [-11.354, 2.58, 4.628], [-11.346, 0.604, 4.729], [-8.087, 2.61, 4.662], [-8.069, 0.63, 4.697], [-4.86, 2.634, 4.708], [-4.834, 0.64, 4.719], [-1.694, 5.177, 6.38], [-4.76, 5.158, 6.506], [-7.948, 5.209, 6.552], [-11.551, 3.224, 6.475], [-1.812, 3.221, 6.557], [-8.034, 3.223, 6.578], [-11.414, 5.201, 6.64], [-4.839, 3.186, 6.673], [-9.842, 2.654, 7.113], [-9.632, 0.625, 7.36], [-6.278, 0.601, 7.592], [-3.274, 2.436, 7.595], [-0.194, 0.489, 7.533], [-6.484, 2.582, 7.651], [-0.196, 2.585, 7.635], [-3.24, 0.464, 7.848], [-10.023, 2.807, 9.068], [-8.865, 1.142, 9.095], [-1.427, 4.838, 9.202], [-6.486, 3.422, 9.457], [-5.264, -0.082, 9.522], [-3.396, 3.281, 9.752], [-11.873, 2.218, 10.168], [-8.53, 3.812, 10.276], [-12.421, 4.605, 10.336], [-10.294, 0.346, 10.384], [-3.294, 2.123, 10.58], [-7.508, 1.051, 10.675], [-11.134, 4.598, 10.917], [-1.926, 1.398, 11.263], [-3.861, 1.353, 12.046], [-6.696, 0.307, 11.775], [-10.689, 3.561, 12.186], [-0.837, 2.344, 12.323], [-6.314, 2.794, 12.27], [-3.048, 3.926, 12.384], [-9.627, 1.15, 12.45], [-0.074, 5.115, 12.539], [-12.072, 2.399, 12.9], [-2.222, 1.296, 13.03], [-8.992, 3.601, 12.909], [-5.273, 5.349, 12.683], [-1.91, 0.144, 14.406], [-11.618, 1.43, 14.394], [-4.978, 4.209, 14.21], [-8.39, 2.719, 14.271], [-4.226, 1.58, 14.683], [-1.0, 2.825, 14.828], [-7.428, 0.202, 14.592], [-10.718, 4.106, 14.721], [-3.336, 4.201, 15.094], [-0.04, 0.265, 15.19], [-6.613, 2.825, 15.034], [-9.815, 1.494, 15.117], [-3.014, 3.032, 16.638], [-12.488, 4.54, 16.593], [-6.195, 1.803, 16.541], [-9.395, 0.533, 16.58], [-5.322, 4.441, 16.951], [-2.092, 0.412, 17.023], [-8.472, 3.166, 16.904], [-11.771, 1.898, 17.048], [-4.458, 1.845, 17.37], [-1.397, 2.961, 17.484], [-7.614, 0.612, 17.309], [-10.783, 4.622, 17.358]]}}], "notes_on_the_results": {"notes": ["in cells 1 and 2 one or more of the contact's atoms have at least four O neighbours, as in their oxide, which the mixed layer's thickness can miss; the barrier is that of this reacted interface", "in cell 2 the two interfaces together hold much more O than the semiconductor's formula gives, as the search could add and remove atoms; a real contact with less O to draw on could have another barrier", "at electron barriers under 0.37 eV the Fermi level is inside r²SCAN's own conduction band, whose electrons may hold the barrier up", "in 1 of its 2 cells the two crystals have mixed, so the interface isn't abrupt: the barrier there is that of the mixed layer found, and not of the contact's own crystal and face, and the interface energy includes the heat of that reaction, as far as this thin cell and short search let it go", "the search could add or remove atoms at the chemical potentials given, as if from a reservoir, and the interface energy includes what that gained; had the two crystals been their only source, with pure elements left over, the same cells would give 0.25 J/m², or less if those elements reacted in turn"]}, "run_times": ["structure search with the learned potential PET-MAD, 2 runs (190 to 202 atoms): 566 to 594 s each on 16 vCPUs (AMD EPYC, Intel Xeon).", "r²SCAN relaxation in our DFT code, 2 runs (190 to 202 atoms): 356 to 936 s each on 16 vCPUs (Intel Xeon).", "r²SCAN single point in our DFT code (202 atoms): 1,781 s on 16 vCPUs (Intel Xeon).", "r²SCAN single point in our DFT code (190 atoms): 234 s on 16 vCPUs (Intel Xeon)."]}